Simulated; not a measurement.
{"step": "Al(CH2CHCH2)(N(CH3)2)2* → Al(CH2CHCH2)(N(CH3)2)* + N(CH3)2*", "face": "RhAl(110)", "about": "Part of a network of reactions for the thermal atomic layer deposition of RhAl on itself. The slab was cut from the crystal at rev-vdW-DF2's lattice (a = 2.990 Å), and is 6.4 Å thick, with its lowest 50% of atoms held and Al and Rh outermost. In rev-vdW-DF2 it had the lowest surface energy of 8 endings of 5 low-index faces that aren't polar, each in its smallest cell, at chemical potentials midway between those of the film's equilibria with its two neighbouring solids. In rev-vdW-DF2's tests of this slab with Cl, CO and an adatom, a finer k-mesh than the energies' moved an energy of adsorption by up to 0.04 eV (2.3%), a wider cell (where the site was the same) by 0.009 eV (0.5%), and more held layers by 0.06 eV (3.7%), where the percentages are of those energies' mean size.", "method": "Plane-wave PAW DFT in our DFT code. rev-vdW-DF2 made the structures and vibrations, from starts that learned potentials proposed, and r²SCAN+rVV10, optB88-vdW and RPBE are single points on those structures. optB88-vdW is close kin to rev-vdW-DF2, so their agreement shows little, and RPBE has no dispersion, so it binds large fragments too weakly. A star marks what is adsorbed. Each fragment is alone in its cell on a clean face, where a film that grows is crowded and rough. Energies are electronic, with no zero-point energy unless they say so. The slab is Al56Rh56, with its lowest 56 atoms held, in a cell of 1.77 nm² by 25 Å, with a dipole correction. Its k-mesh is 2×2 shifted for structures and 2×2 shifted for energies, which are extrapolated from a Gaussian smearing of 0.2 eV. Each energy had a search for lower electronic states. rev-vdW-DF2's also tested for a magnet, and the other methods have spin only where it found one. Wavenumbers are with the slab held still, so by the reduced mass the stretch of a bond to one of its atoms is too low, by up to about half where that atom is much the lighter. Reactants and products are each at their lowest found, and apart, from runs that aren't among those timed here. Free molecules and solids were relaxed in rev-vdW-DF2 too, in cells and meshes of their own, and each method has one cutoff for them and the slab. Atoms count as bonded within 1.22 times the sum of their covalent radii plus 0.1 Å, and hollows of different stacking aren't told apart.", "search": "The learned potential PET-MAD began 18 scans and 40 guesses with the bonds half made, and refined the lowest, which it also tried at 24 other places. Another learned potential climbed from 32 copies of the lowest tops. DFT tried 4 of the lowest paths, and a lower one may exist. Moves between sites and conformers are taken to be faster than the step. One calculator jumped between all these structures, which is the likely cause of any warning on its trajectory's energy.", "known_errors": ["Against 15 barriers of small molecules on Ru, Rh, Ir and NiAl, derived from measurements (three are those of functionals that match molecular beams, one of them RPBE), the mean absolute error was 0.41 eV (46% of the mean size) in rev-vdW-DF2, 0.50 (55%) in r²SCAN+rVV10, 0.35 (39%) in optB88-vdW and 0.16 (18%) in RPBE. On average rev-vdW-DF2 put the 7 from the gas 0.56 eV (77%) too low, the 5 splittings on the surface 0.29 eV (31%) too low and the 3 recombinations 0.28 eV (22%) too high. In rev-vdW-DF2, 29 differences between them of over 0.2 eV (0.87 on average) were 58% off, and 86% had the right sign. So rev-vdW-DF2 missed our pass mark (0.2 eV and 25%, with differences under 50% off and 85% right in sign). RPBE met it. Trends between faces are barely tested. No measured case had a halogen, a precursor or a large ligand, or was on Mo or a silicide.", "In all 26 whole reactions that were checked against tabulated enthalpies (of metal halides, carbonyls and RuO₄), all four methods put the way from the gaseous precursor to the film too far uphill, by a mean 1.6 to 1.9 eV a molecule (47% to 57% of the mean size). Their spread doesn't show this error, and how it's shared among the steps is unknown.", "A random 162 steps were searched again on PET-MAD alone, about three times as hard and from another seed. In rev-vdW-DF2 its top was over 0.1 eV lower (about 14% of a typical barrier) in 24, and that much higher in 11. Only 10 of the lower ones were converged saddles that lead to the products, and those were at most 0.5 eV lower.", "As a test of the program alone, VASP made r²SCAN+rVV10 single points on the same structures for 1099 steps of smaller fragments without spin. Its barriers differed from our DFT code's by a mean 0.004 eV (0.6% of their mean size), and by at most 0.03."], "outcome": "The top is a saddle that was converged on DFT's forces, with a negative curvature along its mode. DFT relaxations from its two sides gave the structures before and after it. Those could stop at 0.05 eV/Å, so either may be a shelf and no true minimum.", "top_above_the_reactants_eV": {"rev-vdW-DF2": 0.9, "r²SCAN+rVV10": 0.91, "optB88-vdW": 0.91, "RPBE": 0.74, "range": "0.17 eV, 20% of their mean size (0.01 eV without RPBE)"}, "top_above_the_free_molecule_eV": {"rev-vdW-DF2": -2.31, "r²SCAN+rVV10": -2.58, "optB88-vdW": -2.37, "RPBE": -0.33, "range": "2.25 eV, 119% of their mean size (0.27 eV without RPBE)", "signs": "agree"}, "reaction_energy_eV": {"rev-vdW-DF2": 0.22, "r²SCAN+rVV10": 0.15, "optB88-vdW": 0.31, "RPBE": 0.15, "range": "0.16 eV, 77% of their mean size (0.16 eV without RPBE)", "signs": "agree"}, "rates": {"about": "By transition-state theory, at kT/h over the highest in free energy of the top and the two sides, with no tunnelling, diffusion or count of equivalent paths. Where two fragments meet, a constant is per site, and is to be multiplied by both coverages. The adsorbate's atoms vibrate harmonically on a rigid slab, with imaginary modes and those under 50 cm⁻¹ raised to that, which understates the entropy of what is loosely bound.", "°C": [200, 300, 400], "forward": {"rev-vdW-DF2_zero_point_change_to_the_top_eV": -0.07, "rev-vdW-DF2_prefactor_over_the_top_at_300_°C_per_s": "8.5e+13", "log10_rate_constant_per_s": {"rev-vdW-DF2": [5.0, 6.7, 7.8], "r²SCAN+rVV10": [4.9, 6.5, 7.7], "optB88-vdW": [5.0, 6.6, 7.7], "RPBE": [6.7, 8.0, 9.0], "range": [1.8, 1.5, 1.3], "range_without_RPBE": [0.1, 0.2, 0.1]}}, "backward": {"rev-vdW-DF2_zero_point_change_to_the_top_eV": 0.0, "rev-vdW-DF2_prefactor_over_the_top_at_300_°C_per_s": "1.9e+13", "log10_rate_constant_per_s": {"rev-vdW-DF2": [6.1, 7.3, 8.2], "r²SCAN+rVV10": [5.2, 6.6, 7.6], "optB88-vdW": [6.9, 8.1, 8.9], "RPBE": [7.0, 8.1, 8.9], "range": [1.8, 1.5, 1.3], "range_without_RPBE": [1.7, 1.5, 1.3]}}, "from_the_gas": {"about": "Of an ideal gas that is trapped at every collision, and then either leaves or takes this step, on 15 sites a nm².", "collisions_per_site_and_s_at_10_Pa": [6500.0, 5900.0, 5400.0], "log10_chance_per_collision": {"rev-vdW-DF2": [0.0, 0.0, 0.0], "r²SCAN+rVV10": [0.0, 0.0, 0.0], "optB88-vdW": [0.0, 0.0, 0.0], "RPBE": [-4.2, -4.8, -5.1], "range": [4.2, 4.8, 5.1], "range_without_RPBE": [0.0, 0.0, 0.0]}}}, "in_rev-vdW-DF2": {"apart": {"Al(CH2CHCH2)(N(CH3)2)2*": "Al to 2 Al and 1 Rh; C to 1 Rh (×2); N to 1 Al (×2)", "Al(CH2CHCH2)(N(CH3)2)*": "Al to 2 Al and 2 Rh; C to 1 Rh; N to 1 Al", "N(CH3)2*": "N to 1 Al and 1 Rh"}, "along_the_path": {"before": {"eV_against_the_top_on_the_structures_mesh": -0.89, "parting_Al1–N14_Å": 1.99, "bonded": "Al to 2 Al and 1 Rh; C to 1 Rh; N to 1 Al (×2)"}, "top": {"eV_against_the_top_on_the_structures_mesh": 0.0, "parting_Al1–N14_Å": 3.28, "bonded": "Al to 1 Al and 1 Rh; C to 1 Rh; N to 1 Al (×2)"}, "after": {"eV_against_the_top_on_the_structures_mesh": -0.37, "parting_Al1–N14_Å": 4.3, "bonded": "Al to 2 Al and 1 Rh; C to 1 Rh; N to 1 Al and 1 Rh; N to 1 Al"}}, "at_the_top": {"bonds_to_the_slab_Å": {"Al1–Rh(s)": [2.32], "Al1–Al(s)": [2.83], "C7–Rh(s)": [2.39], "N14–Al(s)": [1.9], "N23–Al(s)": [2.12]}, "own_bonds_Å": {"Al1–C2": 2.02, "C2–C5": 1.47, "C5–C7": 1.39, "C10–N14": 1.46, "N14–C15": 1.46, "Al1–N23": 1.94, "C19–N23": 1.48, "N23–C24": 1.48}, "bader_charge_e": -0.19, "bader_charges_e": {"Al1": 2.04, "C2": -0.6, "C5": -0.05, "C7": -0.13, "C10": 0.32, "N14": -1.3, "C15": 0.33, "C19": 0.29, "N23": -1.49, "C24": 0.29}, "work_function_eV": {"clean": 5.02, "with_it": 4.09}, "d_band_centre_of_the_bonded_atoms_when_clean_eV": -1.62, "largest_move_of_a_slab_atom_Å": 0.39, "wavenumbers_cm-1": "126i 51 67 74 80 93 103 110 136 147 166 182 217 229 245 248 255 261 267 290 311 345 357 400 409 479 515 583 660 702 853 884 900 920 951 991 1000 1023 1028 1061 1073 1095 1104 1133 1135 1183 1207 1209 1253 1359 1377 1380 1392 1397 1405 1407 1412 1422 1432 1434 1437 1450 1453 1498 2832 2843 2883 2885 2889 2896 2907 2939 2939 2950 2956 2964 2973 2982 2999 3026 3069", "structure_Å": "Al1 0.00 0.00 2.06; C2 1.40 0.57 3.40; H3 0.88 0.95 4.29; H4 2.01 -0.30 3.66; C5 2.20 1.64 2.77; H6 1.76 2.64 2.77; C7 3.49 1.52 2.30; H8 4.11 2.42 2.24; H9 4.04 0.59 2.52; C10 1.66 -3.42 2.92; H11 1.84 -4.47 3.20; H12 1.68 -2.82 3.85; H13 2.51 -3.10 2.28; N14 0.40 -3.25 2.21; C15 -0.71 -3.66 3.06; H16 -0.63 -4.73 3.36; H17 -0.75 -3.06 3.99; H18 -1.67 -3.54 2.53; C19 -2.70 -0.45 3.07; H20 -2.63 -1.41 2.53; H21 -3.76 -0.11 3.03; H22 -2.44 -0.61 4.13; N23 -1.82 0.56 2.44; C24 -1.94 1.83 3.17; H25 -1.29 2.60 2.72; H26 -1.67 1.71 4.24; H27 -2.97 2.21 3.11; Al(s) -2.14 0.72 0.36; Rh(s) 0.31 -0.22 -0.22; Rh(s) 2.77 1.56 0.02; Al(s) 0.30 -2.73 0.39"}}, "notes": ["Whatever has over nine atoms other than H is in a wider cell than the rest. Each energy is taken against its own cell's clean slab.", "No barrier was sought between the gas and its adsorbed state."], "run_times": ["a search for a fragment's poses with the learned potential PET-MAD (139 atoms): 1,277 s on 16 vCPUs (AMD EPYC).", "a search for a step's saddles with the learned potential PET-MAD (139 atoms): 682 s on 16 vCPUs (AMD EPYC).", "rev-vdW-DF2 search for a saddle and its ends in our DFT code, with the learned potential PET-MAD choosing the steps, 2 runs (139 atoms): 757 to 2,327 s each on 16 vCPUs (AMD EPYC, Intel Xeon).", "rev-vdW-DF2 relaxation of a slab in our DFT code (112 atoms): 67 s on 16 vCPUs (AMD EPYC).", "rev-vdW-DF2 single point on a slab in our DFT code, with a search for lower electronic states, 3 runs (112 to 139 atoms): 44 to 496 s each on 16 vCPUs (AMD EPYC).", "r²SCAN+rVV10 single point on a slab in our DFT code, with a search for lower electronic states, 2 runs (112 to 139 atoms): 184 to 207 s each on 16 vCPUs (AMD EPYC).", "optB88-vdW single point on a slab in our DFT code, with a search for lower electronic states, 2 runs (112 to 139 atoms): 58 to 157 s each on 16 vCPUs (AMD EPYC, Intel Xeon).", "RPBE single point on a slab in our DFT code, with a search for lower electronic states, 2 runs (112 to 139 atoms): 45 to 79 s each on 16 vCPUs (AMD EPYC, Intel Xeon).", "searches for saddles and their ends with a learned potential, and not DFT (139 atoms): 34 s on one shared H100.", "rev-vdW-DF2 force constants of an adsorbate by finite differences in our DFT code, 5 runs (139 atoms): 739 to 1,283 s each on 16 vCPUs (AMD EPYC, Intel Xeon)."]}